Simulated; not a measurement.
{"formula": "CaAlSiN3", "space_group": "Cc", "property": "relaxed structure and ground state", "method": {"name": "PBE0", "program": "dft", "in_general": "The crystal is relaxed with density functional theory in a plane-wave PAW code, using PBE0, a hybrid functional with a quarter of exact exchange, with spin. DFT starts from a learned potential's guess (PET-MAD or PET-OMat) where that lies near the starting structure, and from the starting structure too where the guess goes far. A few collinear magnetic orders are tried wherever a moment survives, and the relaxation keeps the starting symmetry unless such an order lowers it. All this is at 0 K, for perfectly ordered crystals, without zero-point energy, spin–orbit coupling, a Hubbard U or long-range dispersion forces. Here r²SCAN relaxes each crystal first and searches its magnetic orders. PBE0 then relaxes it again on a coarser k-mesh, and its energy is corrected to the usual mesh by the change that r²SCAN shows between the two. In HSE06, where we tested it, that leaves an error of about 2 meV per atom in an insulator, and up to 20 in a metal. Where both functionals give a crystal no moments and a gap of over 0.15 eV, and r²SCAN shows that the coarser mesh displaces its structure, that is corrected in the same way.", "caveats": ["Al and Si are usually mixed on one site. Here they are ordered, in Cc."]}, "values": {"volume_Å3_per_atom": 11.66, "density_g_per_cm3": 3.26, "formation_energy_eV_per_atom": -1.401, "band_gap_eV": 5.48, "least_direct_gap_eV": 5.51, "magnetic_order": "none"}, "structure": {"cell": {"a": 9.847, "b": 5.646, "c": 5.033, "beta": 90.11}, "sites": [["Ca", "4a", 0, 0.1876, 0], ["Al", "4a", 0.1764, 0.3406, 0.4673], ["Si", "4a", 0.3279, 0.1569, 0.9722], ["N", "4a", -0.0052, 0.2529, 0.5073], ["N", "4a", 0.2161, 0.36, 0.1037], ["N", "4a", 0.2925, 0.1157, 0.6301]], "relaxed_in": "PBE0", "starting_structure": "a guess, made by putting its elements into the structure of NaSi2N3 from the Materials Project", "before_relaxation": {"space_group": "Cc", "cell": {"a": 9.791, "b": 5.683, "c": 5.047, "beta": 90}, "sites": [["Ca", "4a", 0, 0.1641, 0], ["Al", "4a", 0.1707, 0.3461, 0.4715], ["Si", "4a", 0.3293, 0.1539, 0.9715], ["N", "4a", 0, 0.2733, 0.5141], ["N", "4a", 0.2191, 0.3747, 0.124], ["N", "4a", 0.2809, 0.1253, 0.624]]}}, "notes_on_the_results": {"notes": ["Relaxed CaAlSiN₃: space group Cc, 12 atoms in the primitive cell, 11.66 Å³ per atom, 3.26 g/cm³", "Neighbours: Ca has 6 N (5 at 2.40 to 2.58 and 1 at 3.16 Å), 1 Al at 3.05 Å and 4 Si at 3.05 to 3.27 Å [4 more N at 3.39 to 3.46 Å]. Al has 4 N (2 at 1.87, 1 at 1.88 and 1 at 1.89 Å) [AlN₄ tetrahedron, angles 105 to 114°]. Si has 4 N (1 at 1.72, 1 at 1.73 and 2 at 1.77 Å) [SiN₄ tetrahedron, angles 106 to 114°]. N1 has 1 Si at 1.73 Å, 1 Al at 1.87 Å (Si–N–Al 145°) and 4 Ca (3 at 2.49 to 2.58 and 1 at 3.16 Å). N2 has 1 Si at 1.72 Å, 2 Al at 1.87 and 1.88 Å and 1 Ca at 2.40 Å. N3 has 2 Si at 1.77 Å, 1 Al at 1.89 Å and 1 Ca at 2.42 Å. The shortest Si–Si distance is 3.08 Å, Al–Si 3.09 Å, Al–Al 3.09 Å and Ca–Ca 3.29 Å.", "Formation energy: −1.401 eV per atom, from fcc Ca (space group Fm-3m), fcc Al (space group Fm-3m), Si (space group Fd-3m) and N₂ molecules.", "Magnetism: no moments.", "r²SCAN had relaxed the crystal to 11.69 Å³ per atom.", "Band gap (PBE0): 5.48 eV, indirect, from a point near k = (0, 0, 0.17) to Γ. At their nearest, the two edges' k-points lie 0.21 Å⁻¹ apart. The least direct gap is 5.51 eV, at Γ. On this structure r²SCAN's gap is 3.83 eV, and its least direct gap is 3.86 eV. Here k is in the reciprocal axes of the conventional cell."]}, "run_times": {"this_calculation": ["The learned potential PET-MAD, first guess at the structure, which DFT may not use (12 atoms): 11 s on 4 vCPUs (AMD EPYC).", "r²SCAN single point, 4 runs (12 atoms): from 4 s (24 k-points) to 17 s (256 k-points) on 4 vCPUs (AMD EPYC), summing to 43 s.", "r²SCAN relaxation (12 atoms, 72 k-points, 5 steps): 9 s on 4 vCPUs (AMD EPYC).", "PBE0 relaxation (12 atoms, 24 k-points, 4 steps): 21 s on 16 vCPUs (AMD EPYC).", "r²SCAN single point with band energies (12 atoms, 72 k-points, bands at 122 k-points): 11 s on 16 vCPUs (Intel Xeon).", "r²SCAN single point with band energies (12 atoms, 72 k-points, bands at 15 k-points): 7 s on 4 vCPUs (AMD EPYC).", "PBE0 single point with band energies (12 atoms, 36 k-points, bands at 1 k-point): 17 s on 16 vCPUs (AMD EPYC).", "Together these used 18 vCPU-minutes."]}}